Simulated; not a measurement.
{"formula": "VAgSb", "space_group": "P4/nmm", "property": "magnetic moments under pressure", "method": {"name": "r²SCAN, from cells of slightly less and more volume with the shape and atoms relaxed, at 0 K", "program": "dft", "known_error": "In our tests of r²SCAN on three strongly magnetic metals, the net moment's fall with pressure was within 12% of the measured one in two of them, but three times too small in YFe₂, and in 29 crystals whose d ln m/d ln V was 1 or more, another meta-GGA found no magnetic order in half, and typically differed by a factor of two in the rest."}, "notes": ["r²SCAN can give V, Cr or Mn moments that are too large, or that the real metal lacks, and may then make it far too soft. In one test, on ten metals in which a third or more of the atoms were of those elements and had at least 1 μB, three bulk moduli were 24 to 43% below the measured ones, and the rest within 18%.", "The values leave out spin–orbit coupling.", "The remaining notes are on the crystal's structure and ground state.", "r²SCAN can give a metal moments that are too large, or that the real one lacks, and can choose the wrong order."], "values": {"log_moment_slope_with_log_volume": 2.24, "hydrostatic_bulk_modulus_GPa": 73.0}, "structure": {"origin_choice": 2, "cell": {"a": 3.225, "c": 11.857}, "sites": [["V", "2c", 0.25, 0.25, 0.0534], ["Ag", "2c", 0.25, 0.25, 0.5701], ["Sb", "2c", 0.25, 0.25, 0.8079]], "relaxed_in": "r²SCAN", "starting_structure": "a calculated one from the Alexandria database"}, "ground_state": {"method": "r²SCAN", "program": "dft", "energy_above_hull_meV_per_atom": 163, "magnetic_order": "antiferromagnetic"}, "notes_on_the_results": {"notes": ["With 2% less and more volume (steps of 0.02 in ln V), and the shape and atoms relaxed, in the same magnetic order, the pressure changes by +1.54 and −1.38 GPa, which is a bulk modulus of 73.0 GPa. Each 1% of volume changes a by 0.35% and c by 0.30%.", "The integral of the spin density's size, which is 0.59 μB per atom, changes by −4.59% when squeezed and by +4.36% when stretched, so d ln m/d ln V is 2.24."]}, "run_times": {"this_property": ["r²SCAN relaxation in a fixed cell, 5 runs (6 atoms, 726 k-points, spin-polarised): from 24 s to 47 s (both of those: 3 steps) on 16 vCPUs (Intel Xeon), summing to 2.7 min."]}}